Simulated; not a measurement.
{"film": "amorphous HfAl₂O₅", "guest": "Ba", "method": "Plane-wave PAW DFT in our DFT code, at Γ, in fixed periodic cells with one added atom of the guest. Many starts were proposed by a learned potential, and r²SCAN found every structure here, with a cutoff of 330 eV, coarse grids and a held total spin. Energies are single points at those structures, with a free spin and the program's search for lower electronic states, in r²SCAN, r²SCAN+rVV10 and PBEsol at 570 eV, and in HSE06 and DD-PBE0 at 510 eV. (The cutoffs are smooth, and the program's warnings quote their upper ends, 10% higher.) Another method may prefer another site, spin or path than r²SCAN's. DD-PBE0 is PBE0 with 1/ε∞ of exact exchange, here 0.3. A full shell with a wide gap was tested for a magnetic state only in r²SCAN. There is no spin–orbit coupling, and no thermal or zero-point term. A cell's highest filled and lowest empty Kohn–Sham levels are given where they lie at the guest, shifted for its images, which can put them outside the gap.", "cells": "The film is modelled by 6 periodic cells, with no surface, which were chosen from 8 for a low energy and a wide gap. First the learned potential PET-MAD-S 1.6 quenched them from the melt at a median rate of about 70 K/ps, with springs to keep hot anions from pairing. r²SCAN, in an earlier build of our DFT code, then aged each by keeping whichever of over 100 local disturbances lowered it, and r²SCAN+rVV10 relaxed it to zero stress. This record uses 2 of them.", "check_against_measurements": "We found no measured energy of solution or charge level to check these against. Ten ions' bonds in silica, two silicate glasses and As₂Se₃ were a mean of 3.7% from those in X-ray absorption, and mostly too long, which missed our mark of 3%. The measured ions have compensating charges nearby, which these lack, and six are in a glass of another composition.", "known_errors": "Cells scatter by a median 0.14 eV, and in 10 trials another seed's first search moved the stablest energy by a mean of 0.15 eV (each about 6% of a typical one), and at worst by 0.65 eV. In cells four times as large, 9 energies at charge +1 moved by a mean of 0.02 eV (about 1%), 16 at +2 by 0.10 eV (2%), and 10 at higher charges by 0.25 eV (5%), and at worst by 0.53 eV. About a tenth of charged sites have a potential that is centred away from the guest, and can be further off. VASP's r²SCAN, at the same structures, differed from 21 energies of solution by a mean of 0.04 eV (1.5%). A search twice as hard found a site over 0.1 eV lower for 16 of 81 charges, and ended that much higher for 3. Real films have rarer and deeper sites, and other defects, than a few small cells do, and their density may differ.", "film_alone": {"atoms_in_a_cell": {"Al": 28, "Hf": 14, "O": 70}, "density_g_per_cm3": 5.83, "r²SCAN_permittivity_at_Γ_as_a_median_of_three_cells": {"static": 13.56, "optical": 3.38}, "gap_at_Γ_eV": {"r²SCAN": 4.77, "r²SCAN+rVV10": 4.72, "PBEsol": 4.12, "HSE06": 5.89, "DD-PBE0": 7.15}}, "definitions": "An energy of solution is that of moving one atom from its own crystal (bcc Ba, relaxed in each semilocal method on a dense mesh), or from the vacuum, to the lowest site found in a cell. Any electrons go to or from the middle of that method's gap. A real contact sets another Fermi level, and each eV higher adds the charge × 1 eV, so a negative energy needn't mean that the metal dissolves. A charge is the whole cell's, and needn't be the guest's oxidation state. Its images are corrected by Kumagai and Oba's scheme. Charges from 0 to +2 were tried. A learned potential relaxed over 100 starts in a cell, in its voids and its bonds, and at each charge r²SCAN relaxed the lowest few and some others. In cell 1 r²SCAN also started from low sites found there for Ca. In cell 2 r²SCAN also started from low sites found there for In and Ca. The guest replaces no atom, so a slow reaction with the film could end lower. A charge has values only if r²SCAN leaves no loose electron, hole or spin in the film in at least half of the cells, though the film's own bonds may take up or give a pair of electrons. A level under 0 or over the gap lies in a band. Two of the film's atoms count as bonded up to 0.33 Å over their covalent radii's sum, unless both are Si, Ge, B or P and they share two or more N, O or C neighbours. A bond is listed as broken or made only if their distance also changes by over 0.5 Å, and a metal's contacts with metals, Si or Ge aren't listed.", "stablest_charge_at_mid-gap": {"r²SCAN": "+2", "r²SCAN+rVV10": "+2", "PBEsol": "+2", "HSE06": "+2", "DD-PBE0": "+2"}, "its_mean_energy_of_solution_eV": {"from_its_crystal": {"r²SCAN": -3.0, "r²SCAN+rVV10": -3.42, "PBEsol": -3.1}, "from_the_free_atom": {"r²SCAN": -5.02, "r²SCAN+rVV10": -5.62, "PBEsol": -5.22, "HSE06": -4.99, "DD-PBE0": -5.29}}, "references'_moments_μB": {"an_atom_of_its_crystal": {"r²SCAN": 0.0, "r²SCAN+rVV10": 0.1, "PBEsol": 0.0}}, "methods_agree_on": {"the_sign_from_its_crystal": true, "the_sign_from_the_free_atom": true}, "by_charge": {"+2": {"mean_from_its_crystal_eV": {"r²SCAN": -3.0, "r²SCAN+rVV10": -3.42, "PBEsol": -3.1}, "mean_from_the_free_atom_eV": {"r²SCAN": -5.02, "r²SCAN+rVV10": -5.62, "PBEsol": -5.22, "HSE06": -4.99, "DD-PBE0": -5.29}, "r²SCAN_lowest_sites": {"cell 1": {"from_its_crystal_eV": -3.08, "charge_correction_in_that_eV": 0.63, "film's_bonds_changed": {"broken": {"Al–O": 8, "Hf–O": 4}, "made": {"Al–O": 6, "Hf–O": 3}}, "neighbours_Å": "O 2.50, O 2.56, O 2.57, O 2.62, O 2.62, O 2.73, O 2.86, O 2.94, O 3.17", "guest's_Bader_charge_e": 1.56, "cell's_moment_μB": 0, "atoms_within_3.6_Å_of_the_guest_xyz": "O 2.33 -0.80 0.43; O 1.37 0.82 -2.00; O -1.84 0.44 1.74; O -2.42 -0.63 -0.77; O 0.31 -1.34 2.23; O -1.82 2.04 -0.04; O 2.15 1.88 -0.04; O -0.07 -2.90 -0.44; Al 2.82 0.37 -0.87; Al -1.86 -2.32 -0.64; O 0.29 2.54 1.87; Al -3.10 0.62 0.46; Al -1.48 2.27 1.74; Al 1.31 2.65 -1.49; Al -1.68 -1.01 2.68; O -1.86 -2.40 1.38; Al -0.17 -3.07 1.82; O 1.21 -1.84 -2.84"}, "cell 2": {"from_its_crystal_eV": -2.93, "charge_correction_in_that_eV": 0.59, "film's_bonds_changed": {"broken": {"Al–O": 3, "Hf–O": 6}, "made": {"Al–O": 3, "Hf–O": 6}}, "neighbours_Å": "O 2.51, O 2.65, O 2.65, O 2.72, O 2.74, O 2.74, O 2.89, O 2.93, O 2.94, O 3.02", "guest's_Bader_charge_e": 1.57, "cell's_moment_μB": 0, "atoms_within_3.6_Å_of_the_guest_xyz": "O -1.66 -0.19 1.87; O 0.10 -0.39 -2.62; O -2.22 1.25 -0.74; O -0.70 2.43 1.00; O 1.93 -1.87 -0.50; O 1.93 1.62 1.08; O 0.67 0.05 2.81; O -1.07 -2.42 -1.25; O 0.36 -2.49 1.51; O 2.51 0.69 -1.54; Al -0.50 -1.45 2.81; Hf -1.95 0.46 -2.64; Al 2.33 0.48 2.32; Al 2.63 2.09 -0.48; Hf -0.81 1.50 2.95; Hf 0.72 -2.59 -2.09; Al 3.16 -0.96 -1.38; Al 2.27 -2.52 1.20"}}}}, "charges_with_no_value": {"0": "In r²SCAN an electron lies in the film, away from the guest, in most or all of the cells.", "+1": "In r²SCAN an electron lies in the film, away from the guest, in most or all of the cells."}, "doubts": ["Some of these results are doubtful; see the notes after them."], "notes_on_the_results": {"doubts": ["At charge +2 in cell 1, the film ends 0.12 eV lower in r²SCAN once the guest is taken out again, and that gain isn't counted."]}, "run_times": ["the guest's starting places, by geometry alone, 2 runs: 8 s each on 4 vCPUs (AMD EPYC 9755).", "relaxations with a learned potential, and not DFT, 12 runs (113 atoms): 4 to 25 s each on one shared H100.", "relaxations at each charge, in r²SCAN at the searches' cutoff, in our DFT code, 2 runs (113 atoms): 45 to 48 s each on one H100.", "relaxations at each charge, in r²SCAN at the searches' cutoff, in our DFT code, 3 runs (113 atoms): 2 to 458 s each on 4 vCPUs (AMD EPYC 9755).", "single points in r²SCAN, then r²SCAN+rVV10, then PBEsol, with the search for lower states, in our DFT code, 4 runs (112 to 113 atoms): 82 to 142 s each on 8 vCPUs (AMD EPYC, AMD EPYC 9755).", "single points in HSE06, then DD-PBE0, with the search for lower states, in our DFT code, 2 runs (112 atoms): 20 to 22 s each on one H200.", "relaxations of the film with the guest taken out, in r²SCAN at the searches' cutoff, in our DFT code, 2 runs (112 atoms): 60 to 61 s each on 4 vCPUs (AMD EPYC 9755).", "single points in r²SCAN, with the search for lower states, in our DFT code, 2 runs (112 atoms): 74 to 84 s each on 8 vCPUs (AMD EPYC 9755).", "single points in HSE06, then DD-PBE0, with the search for lower states, in our DFT code, 2 runs (113 atoms): 16 to 20 s each on one H100.", "the free atom in r²SCAN, in our DFT code (1 atoms): 441 s on 8 vCPUs (AMD EPYC).", "the free atom in r²SCAN+rVV10, in our DFT code (1 atoms): 303 s on 8 vCPUs (AMD EPYC).", "the free atom in PBEsol, in our DFT code (1 atoms): 15 s on 8 vCPUs (AMD EPYC).", "the free atom in HSE06, in our DFT code (1 atoms): 33 s on 8 vCPUs (AMD EPYC).", "the free atom in DD-PBE0, in our DFT code (1 atoms): 64 s on 8 vCPUs (AMD EPYC).", "the guest's own crystal, relaxed in r²SCAN, in our DFT code (1 atoms): 53 s on 8 vCPUs (AMD EPYC).", "the guest's own crystal, relaxed in r²SCAN+rVV10, in our DFT code (1 atoms): 241 s on 8 vCPUs (AMD EPYC).", "the guest's own crystal, relaxed in PBEsol, in our DFT code (1 atoms): 17 s on 8 vCPUs (AMD EPYC)."]}